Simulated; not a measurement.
{"material": "amorphous SiO₂/largely crystalline HfO₂ with an oxide layer of 75% Rb and 25% U", "family": "dipole layers between amorphous silica and largely crystalline hafnia", "design": {"dopant": "Rb", "codopant": "U", "share": 25}, "added_cations_1e14_per_cm2": {"Rb": 5.44, "U": 1.81}, "method": "Learned potentials made this structure. NEP89 quenched the two films, and PET-MAD relaxed them, and then, with every mass set to 25 u, melted the middle of the stack at 5000 K, held it at 3200 K for 4.5 ps, cooled it to 1400 K in 9 ps and then to 100 K, and relaxed it. r²SCAN at 500 eV (PAW, Γ point, dipole correction) then relaxed it for up to 12 steps, towards 0.12 eV/Å. Atoms tagged 0 stayed where the potentials put them, and those tagged 2 moved as one body. The undoped stacks' and crystalline oxides' values were calculated beforehand in the DFT code, with the same PAW files. A threshold shift is the vacuum step of a blank, which is the same stack with a layer of HfO₂, less this stack's.", "check_against_measurements": "This method missed its check: for six elements, differences between mean shifts were 0.32 V off, where 0.25 was allowed and predicting no change gives 0.44. That supports a large change's direction, and not its size. The other quantities are unchecked. No measured shift was compared for Rb. No measured shift was compared for U.", "limits": "There is no silicon channel, gate metal or fixed charge, and the layer was put at the interface by hand. The potentials have no explicit long-range electrostatics. PET-MAD's energies favour large dipoles more than r²SCAN's do, so it probably exaggerates differences between layers. The slab's free faces can set its gap. The melt's height is fixed by an assumed volume for each oxide, which the added thickness mostly repeats.", "note": "This is one small glass. Its step scatters from glass to glass by 0.6 to 1.2 V, depending on the layer, so only the mean of many is a prediction. A state's shares are as the DFT code divides it among the atoms, and another division would give other shares.", "zero_of_the_shifts": "The blank only adds HfO₂ to HfO₂, which should shift nothing, yet its vacuum step lies 0.26 ± 0.05 V from that of the stack with no layer, for an unknown cause. So the zero of these shifts is unsure by about that much, and those from the blank were mostly more negative than the measured ones.", "threshold_shift_of_all_cells_V": {"mean": -1.321, "standard_error": 0.109, "cells": 113, "mean_from_the_stack_with_no_layer": -1.048}, "r2SCAN": {"vacuum_step_hafnia_less_silica_eV": 0.361, "slab_gap_eV": 1.753, "highest_filled_state_shares": {"O": 0.91, "Si": 0.0, "Hf": 0.05, "U": 0.01, "Rb": 0.03}, "lowest_empty_state_shares": {"O": 0.13, "Si": 0.0, "Hf": 0.01, "U": 0.86, "Rb": 0.0}, "threshold_shift_V": -1.861, "largest_force_left_eV_per_angstrom": 0.469, "dopants": {"Rb": {"effective_coordination_number": 5.8, "oxygen_bond_angstrom": 2.964, "share_of_its_oxygens_on_Si": 0.48, "share_of_its_oxygens_on_Hf": 0.52}, "U": {"effective_coordination_number": 4.97, "oxygen_bond_angstrom": 2.029, "share_of_its_oxygens_on_Si": 0.0, "share_of_its_oxygens_on_Hf": 0.75}}, "Si_O_Si_bridges": 45, "oxygens_on_one_Si": 6, "O_O_bonds": 0}, "structure_from_the_learned_potentials": {"cell_angstrom": [10.5, 10.5, 30.0], "elements": "O Si O O O O Si O O O Si O O O Si O O Si O Si O Si O O O Si O Si Si O Si Si O O O O Si O O O O O Si O O O O O Si Si Si Si O O O O O O O O Si O O Si Si Si O O Si O Si O O Hf O Hf Hf Hf Hf O Hf O Hf Hf O O Hf O Hf O Hf O Hf O O Hf O O O Hf O Hf O O O O O O O O O O Hf O O O O O O O O O O O Hf Hf Hf O Hf O O Hf O O O O Hf O Hf O Hf O O O O U Rb O U Rb O Rb Rb Rb O O O O Rb O O", "tags": "01010000100110100100010101110100001000111101111011010101101111101001001111221122122112121211222211111221222112212122211112221221111212111222212111111111111111111", "positions_angstrom": [[2.121, 7.28, 5.361], [6.736, 8.77, 9.998], [10.264, 1.556, 8.096], [3.289, 8.645, 15.8], [2.691, 8.242, 7.85], [8.355, 8.876, 6.915], [4.831, 10.38, 6.244], [0.05, 10.174, 6.135], [0.953, 0.67, 17.14], [6.27, 8.581, 8.483], [0.687, 0.964, 6.872], [2.648, 9.706, 11.853], [1.587, 2.8, 9.978], [10.127, 7.461, 5.732], [1.523, 8.507, 11.513], [0.096, 8.623, 8.148], [5.405, 4.219, 6.511], [5.511, 4.415, 9.883], [1.073, 3.748, 7.701], [0.381, 2.865, 8.855], [3.674, 9.359, 5.666], [8.138, 3.34, 10.669], [3.021, 3.514, 5.838], [8.29, 8.35, 10.29], [0.8, 4.905, 5.377], [6.099, 4.698, 17.262], [9.012, 5.091, 14.131], [3.613, 0.541, 11.601], [0.868, 6.426, 5.944], [6.292, 1.043, 14.605], [1.425, 3.586, 6.125], [3.498, 0.993, 8.467], [4.831, 1.484, 5.77], [4.603, 10.494, 7.837], [6.654, 10.372, 10.219], [6.742, 6.724, 6.754], [9.913, 8.779, 6.685], [4.023, 2.496, 8.069], [3.485, 0.676, 10.002], [1.71, 7.266, 12.544], [8.326, 4.619, 11.671], [6.88, 3.572, 9.648], [6.857, 8.356, 6.997], [4.25, 3.484, 10.294], [4.145, 6.554, 12.73], [9.549, 3.24, 9.817], [5.73, 5.275, 11.199], [1.055, 6.288, 7.563], [2.625, 5.91, 12.845], [8.311, 5.777, 12.913], [1.317, 7.613, 8.453], [8.945, 8.687, 11.753], [0.813, 2.128, 5.722], [0.019, 9.166, 11.706], [2.126, 0.716, 7.615], [5.195, 0.564, 12.098], [2.409, 4.71, 11.655], [6.137, 9.443, 6.001], [7.643, 1.983, 11.557], [1.559, 7.727, 10.059], [5.596, 6.624, 12.044], [2.97, 2.027, 12.056], [4.715, 5.521, 17.192], [5.452, 5.758, 7.124], [6.856, 0.503, 11.707], [3.242, 7.932, 6.333], [4.287, 6.706, 6.517], [5.82, 7.932, 11.089], [4.372, 2.923, 6.526], [5.309, 5.519, 8.731], [2.796, 3.29, 10.972], [9.005, 7.256, 12.539], [4.25, 9.811, 20.93], [7.866, 5.841, 19.283], [2.584, 3.401, 22.618], [4.335, 4.815, 23.104], [4.303, 5.84, 19.274], [7.877, 0.519, 19.168], [4.334, 10.062, 23.117], [6.089, 5.927, 22.824], [6.098, 8.384, 20.522], [9.583, 3.397, 22.622], [0.834, 4.812, 23.104], [2.597, 8.438, 20.457], [2.631, 7.015, 18.866], [2.584, 0.675, 22.821], [9.563, 8.432, 20.502], [4.333, 8.688, 24.589], [0.784, 0.613, 19.29], [7.831, 3.44, 24.577], [4.363, 0.563, 19.26], [7.482, 5.528, 17.2], [9.585, 2.146, 24.206], [2.584, 8.649, 22.634], [4.331, 3.443, 24.575], [0.836, 10.061, 23.117], [4.366, 2.006, 20.779], [6.084, 6.926, 19.069], [0.825, 2.038, 20.786], [9.556, 3.118, 20.522], [2.353, 0.817, 14.88], [7.836, 4.813, 23.107], [0.834, 6.247, 24.635], [7.852, 9.779, 20.962], [4.335, 1.004, 24.634], [6.082, 3.403, 22.62], [6.082, 8.65, 22.634], [0.837, 4.561, 20.925], [7.874, 7.281, 20.764], [0.835, 1.003, 24.636], [0.837, 3.441, 24.575], [0.896, 9.795, 20.943], [2.585, 7.394, 24.213], [4.285, 7.304, 20.752], [7.84, 6.247, 24.638], [9.584, 0.67, 22.826], [6.087, 0.675, 22.824], [7.778, 4.55, 20.949], [7.821, 1.995, 20.707], [6.09, 3.373, 16.345], [9.618, 9.771, 19.032], [9.586, 5.925, 22.82], [9.583, 8.646, 22.633], [4.335, 6.248, 24.633], [6.098, 3.08, 20.524], [7.833, 10.06, 23.119], [6.085, 2.151, 24.205], [2.648, 4.464, 19.022], [2.608, 3.11, 20.524], [6.101, 4.362, 18.921], [4.388, 4.56, 20.935], [2.586, 2.151, 24.203], [2.6, 1.708, 19.023], [2.583, 5.927, 22.819], [2.558, 9.689, 18.794], [2.221, 5.213, 14.182], [6.133, 1.339, 16.426], [7.835, 1.002, 24.639], [9.586, 7.393, 24.213], [0.835, 8.688, 24.589], [6.086, 7.396, 24.215], [6.075, 9.709, 19.032], [7.83, 8.687, 24.591], [7.766, 0.585, 17.163], [9.608, 1.784, 18.955], [0.829, 5.798, 19.053], [0.223, 7.024, 15.087], [6.751, 6.344, 13.161], [2.431, 10.163, 16.388], [5.504, 3.369, 13.534], [4.372, 0.559, 17.11], [6.139, 8.057, 16.344], [9.239, 3.312, 16.494], [2.812, 3.598, 16.34], [7.964, 9.908, 12.369], [0.842, 7.248, 20.648], [9.531, 7.038, 18.868], [0.795, 5.39, 17.227], [0.33, 3.062, 13.237], [9.507, 4.487, 19.04], [6.048, 1.738, 18.899]]}, "structure_after_r2SCAN": {"cell_angstrom": [10.5, 10.5, 30.0], "elements": "O Si O O O O Si O O O Si O O O Si O O Si O Si O Si O O O Si O Si Si O Si Si O O O O Si O O O O O Si O O O O O Si Si Si Si O O O O O O O O Si O O Si Si Si O O Si O Si O O Hf O Hf Hf Hf Hf O Hf O Hf Hf O O Hf O Hf O Hf O Hf O O Hf O O O Hf O Hf O O O O O O O O O O Hf O O O O O O O O O O O Hf Hf Hf O Hf O O Hf O O O O Hf O Hf O Hf O O O O U Rb O U Rb O Rb Rb Rb O O O O Rb O O", "tags": "01010000100110100100010101110100001000111101111011010101101111101001001111221122122112121211222211111221222112212122211112221221111212111222212111111111111111111", "positions_angstrom": [[2.121, 7.28, 5.361], [6.755, 8.821, 9.981], [10.264, 1.556, 8.096], [4.005, 10.22, 16.625], [2.691, 8.242, 7.85], [8.355, 8.876, 6.915], [4.831, 10.38, 6.244], [0.05, 10.174, 6.135], [1.493, 2.331, 17.648], [6.27, 8.581, 8.483], [0.687, 0.964, 6.872], [2.701, 9.731, 11.846], [1.584, 2.843, 9.99], [10.127, 7.461, 5.732], [1.55, 8.553, 11.491], [0.096, 8.623, 8.148], [5.405, 4.219, 6.511], [5.5, 4.452, 9.926], [1.073, 3.748, 7.701], [0.381, 2.865, 8.855], [3.674, 9.359, 5.666], [8.171, 3.431, 10.684], [3.021, 3.514, 5.838], [8.338, 8.488, 10.199], [0.8, 4.905, 5.377], [6.563, 6.375, 17.721], [9.167, 5.374, 14.166], [3.655, 0.577, 11.599], [0.868, 6.426, 5.944], [6.543, 2.268, 15.336], [1.425, 3.586, 6.125], [3.498, 0.993, 8.467], [4.831, 1.484, 5.77], [4.603, 10.494, 7.837], [6.612, 10.431, 10.144], [6.742, 6.724, 6.754], [9.913, 8.779, 6.685], [4.023, 2.496, 8.069], [3.53, 0.689, 10.002], [1.713, 7.324, 12.528], [8.376, 4.688, 11.704], [6.888, 3.651, 9.681], [6.857, 8.356, 6.997], [4.207, 3.545, 10.297], [4.165, 6.676, 12.706], [9.542, 3.309, 9.762], [5.707, 5.317, 11.23], [1.055, 6.288, 7.563], [2.664, 6.013, 12.9], [8.376, 5.881, 12.922], [1.317, 7.613, 8.453], [8.977, 8.782, 11.674], [0.813, 2.128, 5.722], [0.06, 9.253, 11.65], [2.126, 0.716, 7.615], [5.254, 0.63, 12.127], [2.43, 4.719, 11.804], [6.137, 9.443, 6.001], [7.672, 2.032, 11.49], [1.574, 7.749, 10.052], [5.64, 6.673, 12.065], [2.978, 2.029, 12.048], [5.166, 7.184, 17.682], [5.452, 5.758, 7.124], [6.884, 0.589, 11.595], [3.242, 7.932, 6.333], [4.287, 6.706, 6.517], [5.894, 7.975, 11.093], [4.372, 2.923, 6.526], [5.309, 5.519, 8.731], [2.768, 3.332, 11.02], [9.012, 7.361, 12.435], [4.703, 11.536, 21.453], [8.321, 7.57, 19.758], [3.04, 5.156, 23.127], [4.791, 6.57, 23.613], [4.753, 7.575, 19.736], [8.338, 2.254, 19.722], [4.79, 11.817, 23.626], [6.545, 7.682, 23.332], [6.55, 10.11, 21.03], [10.039, 5.152, 23.131], [1.29, 6.568, 23.613], [3.052, 10.142, 21.004], [3.075, 8.75, 19.366], [3.04, 2.43, 23.33], [10.02, 10.153, 21.015], [4.789, 10.443, 25.098], [1.239, 2.349, 19.818], [8.287, 5.195, 25.085], [4.81, 2.317, 19.827], [7.944, 7.225, 17.634], [10.041, 3.901, 24.714], [3.04, 10.404, 23.143], [4.787, 5.198, 25.083], [1.292, 11.816, 23.626], [4.826, 3.756, 21.32], [6.541, 8.657, 19.559], [1.269, 3.785, 21.311], [10.012, 4.866, 21.038], [2.73, 1.864, 15.288], [8.292, 6.568, 23.616], [1.29, 8.002, 25.143], [8.3, 11.509, 21.466], [4.791, 2.759, 25.143], [6.538, 5.158, 23.129], [6.538, 10.405, 23.143], [1.283, 6.313, 21.411], [8.332, 9.006, 21.247], [1.291, 2.758, 25.144], [1.293, 5.196, 25.083], [1.356, 11.528, 21.452], [3.041, 9.149, 24.722], [4.744, 9.022, 21.245], [8.296, 8.002, 25.146], [10.04, 2.425, 23.335], [6.543, 2.43, 23.332], [8.241, 6.299, 21.433], [8.277, 3.74, 21.228], [6.553, 5.024, 16.841], [10.074, 11.497, 19.551], [10.042, 7.68, 23.328], [10.039, 10.401, 23.141], [4.791, 8.003, 25.142], [6.553, 4.834, 21.034], [8.289, 11.815, 23.628], [6.541, 3.906, 24.713], [3.073, 6.2, 19.511], [3.058, 4.86, 21.047], [6.612, 6.077, 19.389], [4.856, 6.304, 21.401], [3.042, 3.906, 24.712], [3.044, 3.443, 19.585], [3.039, 7.682, 23.327], [3.021, 11.404, 19.355], [2.342, 5.471, 14.328], [6.545, 2.995, 17.026], [8.291, 2.757, 25.148], [10.042, 9.148, 24.722], [1.291, 10.443, 25.098], [6.542, 9.151, 24.724], [6.517, 11.442, 19.543], [8.286, 10.442, 25.099], [8.235, 2.311, 17.713], [10.07, 3.516, 19.48], [1.278, 7.512, 19.518], [0.254, 7.515, 15.059], [6.807, 6.408, 13.154], [2.92, 11.634, 17.056], [4.905, 3.444, 13.843], [4.708, 2.344, 17.685], [6.738, 9.904, 16.913], [9.686, 4.81, 17.049], [3.28, 5.157, 16.933], [7.97, 9.997, 12.288], [1.29, 8.98, 21.142], [9.993, 8.766, 19.359], [1.256, 7.203, 17.652], [0.578, 3.253, 14.049], [9.981, 6.212, 19.506], [6.494, 3.464, 19.425]]}, "run_times": ["melt and quench of 2 cells with the learned potential PET-MAD, 64 runs (161 atoms): 2,244 to 7,553 s each on 4 vCPUs (AMD EPYC, Intel Xeon).", "r²SCAN relaxation, 122 runs (161 atoms): 326 to 2,683 s each on 16 vCPUs (AMD EPYC, Intel Xeon).", "HSE06 single point, 2 runs (161 atoms): 611 to 837 s each on 16 vCPUs (AMD EPYC)."]}